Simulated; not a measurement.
{"formula": "Ga7Al3", "space_group": "C2/m", "property": "relaxed structure and formation energy", "method": {"name": "r²SCAN", "program": "dft", "known_error": "On alloys and other crystals with few anions or none in our tests, it missed measured formation enthalpies by 0.05 eV per atom and volumes by 1.5% on average. Its competing phases and elements may have used any of our builds. Put on one zero, their energies agreed within 0.13 meV per atom in nine of ten, but about one magnetic run in fifty ended in another state."}, "notes": ["A learned potential took the relaxation's first steps, and DFT finished it. No distortion of lower symmetry was looked for, except any that an order of spins or orbitals brings, so the crystal may be unstable against one.", "The hull is built from a list of measured and predicted phases of these elements, in the same method. Most of those were relaxed by a learned potential and then loosely by DFT, which in a few left the potential's cell as it was.", "The states at the Fermi level are averaged over about 0.1 eV.", "A label such as Ga1 counts that element's sites, in the structure's order.", "The formation energy is relative to α-Ga and fcc Al.", "Our list of phases has no other structure of this formula, so none was compared."], "structure": {"cell": {"a": 14.982, "b": 4.082, "c": 5.836, "beta": 107.14}, "sites": [["Ga", "2a", 0, 0, 0], ["Ga", "4i", 0.2011, 0, 0.5992], ["Ga", "4i", 0.3969, 0, 0.2001], ["Ga", "4i", 0.4026, 0, 0.7001], ["Al", "2c", 0, 0, 0.5], ["Al", "4i", 0.1996, 0, 0.0973]], "relaxed_in": "r²SCAN", "before_relaxation": {"source": "a calculated one from the Alexandria database", "space_group": "C2/m", "cell": {"a": 16.009, "b": 4.025, "c": 5.805, "beta": 106.09}, "sites": [["Ga", "2a", 0, 0, 0], ["Ga", "4i", 0.2009, 0, 0.5981], ["Ga", "4i", 0.3973, 0, 0.1979], ["Ga", "4i", 0.4016, 0, 0.6993], ["Al", "2c", 0, 0, 0.5], ["Al", "4i", 0.2019, 0, 0.098]]}}, "values": {"formation_energy_eV_per_atom": 0.124, "energy_above_hull_meV_per_atom": 124, "cohesive_energy_eV_per_atom": 2.94, "band_gap_eV": 0.0, "states_at_fermi_level_per_eV_per_atom": 0.36, "unenhanced_sommerfeld_coefficient_mJ_per_K2_per_mol_of_atoms": 0.86, "density_g_per_cm3": 5.54, "volume_Å3_per_atom": 17.05, "magnetic_order": "none", "dimensions_of_bonding": 3, "is_polar": false, "nearest_neighbours_Å": {"Ga–Al": 2.79, "Ga–Ga": 2.8}, "neighbours": {"Ga1": "8 Ga (4 at 2.80 and 4 at 3.00 Å) and 4 Al (2 at 2.88 and 2 at 2.92 Å) [cuboctahedron]", "Ga2": "5 Al at 2.82 to 2.92 Å and 7 Ga at 2.83 to 2.95 Å [cuboctahedron]", "Ga3": "5 Al (2 at 2.79, 2 at 2.83 and 1 at 2.84 Å) and 7 Ga at 2.89 to 3.00 Å [cuboctahedron]", "Ga4": "8 Ga at 2.80 to 2.94 Å and 4 Al (2 at 2.94 and 2 at 3.00 Å) [cuboctahedron]", "Al1": "12 Ga at 2.83 to 2.94 Å [cuboctahedron]", "Al2": "10 Ga at 2.79 to 3.00 Å and 2 Al at 2.96 Å [cuboctahedron]"}, "lowest_mixture_of_other_formulas": [{"formula": "Ga", "share_of_atoms": 0.7}, {"formula": "Al", "share_of_atoms": 0.3}], "energy_above_that_mixture_meV_per_atom": 124}, "notes_on_the_results": {"notes": ["No moments survive from a start with parallel spins."]}, "run_times": {"relaxation_and_ground_state": ["The learned potential PET-MAD, first guess at the structure, which DFT may not use (10 atoms): 21 s on 4 vCPUs (Intel Xeon).", "r²SCAN single point, 2 runs (10 atoms): 8 s (200 k-points, light settings) and 10 s (72 k-points, spin-polarised) on 4 vCPUs (AMD EPYC).", "r²SCAN single point, 2 runs (10 atoms): 7 s (200 k-points, spin-polarised, light settings) and 10 s (576 k-points) on 16 vCPUs (AMD EPYC).", "r²SCAN relaxation, 2 runs (10 atoms): 19 s (240 k-points, 17 steps) and 26 s (576 k-points, 9 steps) on 16 vCPUs (AMD EPYC).", "r²SCAN single point with band energies (10 atoms, 280 k-points, bands at 372 k-points): 11 s on 16 vCPUs (AMD EPYC).", "Together these used 22 vCPU-minutes."]}}